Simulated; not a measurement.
{"formula": "SrRh2P4", "space_group": "I4/mmm", "property": "electric field gradients and quadrupole couplings", "method": {"name": "r²SCAN", "program": "dft", "known_error": "In our tests on 74 crystals, 83 quadrupole couplings of various elements lay typically 10% from the measured ones, and within 25% four times in five, though small ones can be far off."}, "notes": ["The gradients are for atoms at rest. Vzz is the tensor's principal value of largest size. A coupling is the size of eQVzz/h, for the isotope's tabulated quadrupole moment Q (Stone, IAEA, INDC(NDS)-0833, 2021)."], "caution": "Some of these results are doubtful; see the notes after them.", "structure": {"cell": {"a": 6.792, "c": 5.569}, "sites": [["Sr", "2a", 0, 0, 0], ["Rh", "4d", 0, 0.5, 0.25], ["P", "8j", 0.2691, 0.5, 0]], "relaxed_in": "r²SCAN", "starting_structure": "a calculated one from the Alexandria database"}, "values": {"sites": {"Sr": {"Vzz_1e21_V_per_m2": -3.91, "asymmetry": 0.0, "Vzz_axis": "along c", "isotope": "87Sr", "quadrupole_coupling_size_MHz": 28.8, "highest_NQR_line_MHz": 4.8}, "Rh": {"Vzz_1e21_V_per_m2": 1.43, "asymmetry": 0.0}, "P": {"Vzz_1e21_V_per_m2": 5.94, "asymmetry": 0.55}}}, "ground_state": {"method": "r²SCAN", "program": "dft", "energy_above_hull_meV_per_atom": 67, "magnetic_order": "none"}, "notes_on_the_results": {"notes": ["At Rh and P, a coarser mesh of k-points may change the gradient by up to a quarter, or by 0.04 × 10²¹ V/m² where it is small."]}, "run_times": {"this_property": ["r²SCAN single point with electric field gradients (7 atoms, 2,880 k-points): 9 s on 16 vCPUs (AMD EPYC).", "r²SCAN single point with electric field gradients (7 atoms, 1,536 k-points): 17 s on 4 vCPUs (AMD EPYC).", "Together these used 3.5 vCPU-minutes."]}}